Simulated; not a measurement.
{"formula": "Ti2TeS2", "space_group": "P2_1/m", "property": "optical response and colour of a metal", "method": {"name": "r²SCAN", "program": "dft", "known_error": "In our tests on 21 metals, its reflectance near 633 nm missed the measured one by 4 percentage points in the median, but by 19 to 28 in copper, TiN and AuAl₂, and in an earlier test by 38 in VN."}, "notes": ["The spectrum is that of independent particles, without local fields or spin–orbit coupling. The free electrons' damping isn't calculated, but taken as 0.1 eV. The transitions between bands are smeared by 0.1 eV, and their lifetimes, which would smooth peaks and dips, are left out.", "A reflectance is a flat surface's at normal incidence, and the colour is that of its mirror reflection in daylight. They and ε are means over polarisations. The film is free-standing and has that mean ε, and the sunlight is AM1.5G. The sphere is far smaller than the wavelength, and a value for a range is a mean over photon energy. The dip is the lowest clear local minimum from 390 to 750 nm, and its place is only rough."], "caution": "The crystal's structure or ground state is in some doubt; see the notes after the results.", "values": {"unscreened_plasma_energy_of_free_electrons_eV": null, "polarisation_of_plasmon_and_onset": "none, as they are those of the mean ε", "lowest_plasmon_eV": null, "interband_onset_eV": null, "reflectance_percent": {"450 nm": 37, "550 nm": 36, "633 nm": 35, "650 nm": 37}, "permittivity_at_633_nm": {"ε1": 4.1, "ε2": 8.7}, "dip_in_reflectance": {"wavelength_nm": 610, "reflectance_percent": 34}, "interband_ε2": {"0.5 eV": 41, "0.75 eV": 36, "1 eV": 32, "1.25 eV": 22, "1.5 eV": 15, "2 eV": 8.6, "3 eV": 10, "5 eV": 7.8}, "colour_CIELAB": {"L*": 66, "a*": -1, "b*": -1, "C*": 1}, "sunlight_absorbed_by_an_opaque_piece_percent": 55, "daylight_through_a_10_nm_film_percent": 41, "width_of_hyperbolic_range_eV": 0.0, "absorption_of_a_small_sphere_in_water_um2_per_um3": {"400 to 700 nm": 16, "700 to 1350 nm": 7.3}, "mean_interband_ε2_from_800_to_2500_nm": 29}, "structure": {"cell": {"a": 6.366, "b": 3.548, "c": 9.264, "beta": 104}, "sites": [["Ti", "2e", 0.1469, 0.25, 0.1905], ["Ti", "2e", 0.2797, 0.25, 0.5027], ["Te", "2e", 0.7377, 0.25, 0.0009], ["S", "2e", 0.5206, 0.25, 0.3374], ["S", "2e", 0.96, 0.25, 0.6472]], "relaxed_in": "r²SCAN", "starting_structure": "a calculated one from the Open Quantum Materials Database"}, "ground_state": {"method": "r²SCAN", "program": "dft", "energy_above_hull_meV_per_atom": 82, "magnetic_order": "none"}, "notes_on_the_results": {"notes": ["In this method it is a semimetal, whose few free carriers depend on how the Fermi level is smeared. Their plasma energy comes out about 0.3 eV (0.4 at 5° from a, 0.3 nearly perpendicular to the ab plane and 0.3 along b), which is too rough to count as a value, and the plasmon gets none either.", "Up to 8 eV, the mean ε₂ of the transitions between bands has local peaks of 44 at 0.6 eV and 11 at 2.8 eV. It is already over 1 at 0.3 eV, the lowest energy that is looked at, so no onset is given.", "At 633 nm, depending on the polarisation, the reflectance runs from 32 to 37%, a contrast of 5 points.", "Between 0.5 and 5 eV, a small sphere of it in water absorbs with its most prominent peak at 1.88 eV, where its cross-section for each volume is 16 μm² per μm³ and ε is −0.13 + 8.1i for the polarisation that absorbs most. By 5 eV that cross-section has risen further, to 48. The sphere's plasmon needs ε₁ near −3.5 and a small ε₂.", "From 5.88 eV to 7.55 eV, ε₁ is negative for one polarisation and positive for another, and that is the widest of several such stretches. But to count as hyperbolic it has to be larger in size than ε₂ in both, and no such range is 0.05 eV wide. Within that stretch it comes nearest at 6.24 eV, where ε is −1.1 + 4.9i at 25° from c and 1.1 + 5.0i at 11° from a.", "The remaining notes are on the crystal's structure and ground state.", "The ground state's bands, in r²SCAN, touch or overlap only slightly, and that functional can close a real gap."]}, "run_times": {"this_property": ["r²SCAN single point with independent-particle optics (10 atoms, 288 k-points, 144-point k-mesh for the optics, 131 bands, k·p interpolation between the k-points): 2.9 min on 4 vCPUs (Intel Xeon)."]}}